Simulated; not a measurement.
{"formula": "Na2Te2O5", "space_group": "C2/c", "property": "point defect", "of": {"defect": "Cl on O's site", "site": ["O", "8f", 0.1459, 0.4958, 0.248]}, "method": {"name": "r²SCAN supercell at one k-point, searched from several starting structures in PBEsol, corrected for its size, and set against HSE06's band edges", "program": "VASP 6.6.1, with our DFT code for the band edges and the permittivity, and pydefect 0.10.1 for the correction"}, "notes": ["The remaining notes are on the crystal's structure and ground state.", "The gap in r²SCAN is typically 20 to 30% too narrow, by our tests."], "caution": "Some of these results are doubtful; see the notes after them.", "values": {"host_band_gap_eV": 4.09, "stable_charges": null, "transition_levels": [{"charges": "+1/0", "above_valence_band_eV": null, "below_conduction_band_eV": null}, {"charges": "0/-1", "above_valence_band_eV": null, "below_conduction_band_eV": null}], "formation_energy_with_fermi_level_at_valence_band_top_eV": {"+1": -0.33, "0": null, "-1": 5.56}, "formation_energy_with_fermi_level_in_mid_gap_eV": null, "growth_for_these_energies": {"favours_the_defect": "most", "chemical_potentials_from_elements_at_0_K_eV": {"Cl": -1.75, "O": -1.63}, "in_equilibrium_with": ["elemental Te", "solid Na₂Te₄O₉ from the Materials Project", "solid NaCl from the Materials Project"]}, "unpaired_electrons": {"+1": 0, "0": 1, "-1": 0}}, "structure": {"cell": {"a": 23.513, "b": 4.894, "c": 9.741, "beta": 102.63}, "sites": [["Na", "8f", 0.0511, 0.0174, 0.4111], ["Na", "8f", 0.1709, 0.0068, 0.706], ["Te", "8f", 0.06, 0.4954, 0.1779], ["Te", "8f", 0.1896, 0.4114, 0.4537], ["O", "8f", 0.046, 0.47, 0.861], ["O", "8f", 0.0523, 0.1194, 0.1549], ["O", "8f", 0.1459, 0.4958, 0.248], ["O", "8f", 0.1475, 0.0989, 0.4621], ["O", "8f", 0.2469, 0.252, 0.3654]], "relaxed_in": "r²SCAN", "starting_structure": "a measured one from the Crystallography Open Database"}, "ground_state": {"method": "r²SCAN", "program": "our DFT code", "energy_above_hull_meV_per_atom": 0, "magnetic_order": "none"}, "notes_on_the_results": {"notes": ["Charges from +1 to −3 were calculated, in a supercell of 72 atoms whose images lie 9.8 Å apart. There, at one mean-value k-point, away from Γ, VASP relaxed 22 defect structures with PBEsol, and then, with r²SCAN, the best at each charge that the defect held. A relaxation stops, often at its first step in the second functional, once it is predicted to gain under 4 meV more in the first or 8 meV in the second, and that gain is counted. One that runs out of steps may have up to 50 meV left. The size correction (after Kumagai and Oba) uses a static permittivity of 6 to 40 by axis. Of three sites it is on the one that is lowest at a charge of +1, by 0.22 and 0.31 eV in PBEsol. Its other charges were started only there, and on another site its levels may differ. Of the five sites that O has, only three were calculated.", "Aligned by the mean electrostatic potential, HSE06's valence-band top lies 0.48 eV below r²SCAN's, and its conduction-band bottom 0.26 eV above r²SCAN's, whose gap is 3.35 eV with the supercell's settings. These values leave out spin–orbit coupling, which narrows the ground state's gap by 0.04 eV. Unless it is said below, a deep level stays put while those edges move, so its depth changes by that edge's shift.", "The charges' crossing (+1/−1) lies 2.94 eV above the valence-band top.", "At a charge of +1, it has 3 Te at 2.64 to 3.07 Å, 2 Na at 2.70 to 2.82 Å and 5 O at 2.91 to 3.22 Å, where O had 2 Te at 1.99 to 2.08 Å, 2 Na at 2.57 Å and 4 O at 2.68 to 2.86 Å, and lies 0.3 Å off the site. At a charge of −1, it has 2 Na at 2.72 Å, 3 Te at 2.75 to 2.97 Å and 5 O at 2.85 to 3.27 Å, where O had 2 Te at 1.99 to 2.08 Å, 2 Na at 2.57 Å and 4 O at 2.68 to 3.43 Å, and lies 0.6 Å off the site, and one O atom has moved 1.1 Å away from the defect's site. At a charge of −3, it has 3 Na at 2.62 to 3.13 Å, 2 Te at 2.66 to 2.72 Å and 4 O at 2.95 to 3.08 Å, where O had 2 Te at 1.99 to 2.08 Å, 2 Na at 2.57 Å and 1 O at 2.86 Å (of which 1 Te is now 3.29 Å away), and lies 1.5 Å off the site, and 2 Te atoms have moved 0.6 to 0.8 Å off their sites. At a charge of 0 the defect has the localised electron. 40% of its orbital is on one Te, with 21% in all on three O, 7% on one Cl and 6% on another Te nearby. The first Te's 3 bonds to O, of 1.84 to 2.06 Å, lengthen by between 0.03 and 0.11 Å, and its bond to Cl, of 2.64 Å, lengthens by 0.22 Å. Another bond of 2.45 Å, between one O and one Te, shortens by 0.30 Å.", "The following capture's numbers are only for information, and aren't settled, since the energy of one of its two charges isn't. At a charge of −3 the defect can capture a hole from the valence-band top, which frees 2.74 eV. The atoms then move, by 20.2 amu^½ Å in mass-weighted distance, and give 0.75 eV to phonons, so the emission peaks at 2.00 eV. Of that relaxation, 0.35 eV is the correction for the cell's size, mostly for the ions' polarisation beyond it. The motion and its forces are only those within the cell. By the forces that set off that motion, the phonons' mean energy is 50 meV, and so the Huang–Rhys factor is 15. That makes the band 0.45 eV wide at half its height in the cold, and 0.53 eV at 300 K. The two states' parabolas cross 1.3 eV up, which is the classical barrier to capture without light. Any error in HSE06's gap passes into these energies. This capture is at the level (−2/−3), 2.74 eV above the valence-band top and 1.35 eV below the conduction-band bottom. That isn't among the levels above, since the state at a charge of −2 misses being stable by 0.36 eV where it comes nearest. In that state, with one unpaired electron and 54% of the atoms' spin on one Te, it has 2 Na at 2.67 to 2.74 Å, 3 Te at 2.67 to 2.97 Å and 4 O at 2.85 to 3.23 Å, where O had 2 Te at 1.99 to 2.08 Å, 2 Na at 2.57 Å and 3 O at 2.68 to 3.43 Å, and lies 0.8 Å off the site, and one O atom has moved 1.2 Å away from the defect's site.", "At a charge of −3 at least one starting structure didn't settle, or rearranged the whole cell, and is left out.", "At a charge of 0 the electron is loosely trapped. In our tests such ones came out up to 1.1 eV deeper than in HSE06, so that charge's energy and levels aren't settled. At a charge of −3, but for the move of the conduction-band bottom to HSE06's, electrons are bound hardly more deeply than in the perfect crystal, if at all, and may lie on the host. So that charge isn't counted. That charge may be the lowest in mid-gap, so the energy there isn't settled. Whether a charge more negative than −1 is stable isn't known, since that turns on an energy that this method can't give.", "These numbers aren't settled, and are only for information. The charges that came out stable are +1, 0, −1 and −3. With the Fermi level at the valence-band top, the formation energy came out at 2.47 eV at a charge of 0, 9.03 eV at −2 and 11.78 eV at −3. A localised carrier's energy is from an orbital of the distorted cell without it, and moves with its band edge from r²SCAN to HSE06. Counted from the valence-band top, the runs put the level (+1/0) at 2.79 eV, the level (0/−1) at 3.09 eV and the level (−1/−3) at 3.11 eV. In mid-gap the formation energy came out at 1.72 eV.", "Cl₂ and O₂ are taken as no richer than at 1000 K and 1 bar, and all else is at 0 K. With the Fermi level less than 0.33 eV above the valence-band top its energy is below zero, so it would form until it had pushed the Fermi level back. The supercell's shape and volume were held, and the strain around this Cl reaches its images, so the formation energies may be too high or too low.", "Only the nearest neighbours are listed, so longer bonds may be left out. HSE06 often makes so wide a gap too narrow, by a few tenths of an eV or, in the widest, by over 2 eV, so levels may lie further from one edge or both than is given, and one just inside the true gap may be missed. The edges' error also passes into the formation energies of charged states, and of those with a shallow or localised carrier."], "on_the_method": {"known_error": "Twenty donors' levels were 0.15 eV from measured ones on average, but the seven deeper than 0.1 eV were 0.4 off and the worst 1.4; formation energies were 0.5 eV off for Schottky and Frenkel pairs, nearly all in halides, and a like calculation of neutral oxygen vacancies was 0.8 eV off."}}, "run_times": {"this_property": ["Our DFT code, r²SCAN single point (36 atoms, 25 k-points): 34 s on 4 vCPUs (Intel Xeon Platinum 8259CL).", "Our DFT code, HSE06 single point with band energies (36 atoms, 10 k-points, bands at 4 k-points): 4.7 min on 16 vCPUs (Intel Xeon).", "Our DFT code, r²SCAN single point with band energies (36 atoms, 36 k-points, bands at 4 k-points): 36 s on 4 vCPUs (Intel Xeon 6975P-C).", "Our DFT code, r²SCAN DFPT Γ-point phonons, permittivity and Born charges with their ground state (36 atoms, 25 k-points, further k-points of its own for the field's response): 8 s on one H100 GPU.", "pydefect, finite-size charge corrections, 28 runs: 2 to 5 s each on 4 vCPUs, summing to 90 s.", "Its runs, timed or not, include those on the perfect crystal, and any on an element, but not those behind its hull of competing phases."]}}